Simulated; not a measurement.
{"formula": "Pd3Ag4", "space_group": "Immm", "property": "relaxed structure and formation energy", "method": {"name": "r²SCAN", "program": "dft", "known_error": "On alloys and other crystals with few anions or none in our tests, it missed measured formation enthalpies by 0.05 eV per atom and volumes by 1.5% on average. Its competing phases and elements may have used one too. Put on one zero, their energies agreed within 0.13 meV per atom in nine of ten, but about one magnetic run in fifty ended in another state."}, "notes": ["A learned potential took the relaxation's first steps, and DFT finished it. No distortion of lower symmetry was looked for, except any that an order of spins or orbitals brings, so the crystal may be unstable against one.", "The hull is built from a list of measured and predicted phases of these elements, in the same method. Most of those were relaxed by a learned potential and then loosely by DFT, which in a few left the potential's cell as it was.", "In our tests the cohesive energies of 22 transition metals missed by 0.4 eV per atom on average, and a compound carries its elements' errors in proportion.", "The states at the Fermi level are averaged over about 0.1 eV.", "A label such as Pd1 counts that element's sites, in the structure's order.", "The formation energy is relative to fcc Pd (ferromagnetic in r²SCAN, unlike the real metal; the moments lower it by about 10 meV per atom) and fcc Ag.", "Our list of phases has no other structure of this formula, so none was compared."], "values": {"formation_energy_eV_per_atom": -0.07, "energy_above_hull_meV_per_atom": 6, "cohesive_energy_eV_per_atom": 3.47, "band_gap_eV": 0.0, "states_at_fermi_level_per_eV_per_atom": 0.36, "unenhanced_sommerfeld_coefficient_mJ_per_K2_per_mol_of_atoms": 0.84, "density_g_per_cm3": 11.02, "volume_Å3_per_atom": 16.15, "magnetic_order": "none", "dimensions_of_bonding": 3, "is_polar": false, "nearest_neighbours_Å": {"Pd–Ag": 2.83}, "neighbours": {"Pd1": "8 Ag at 2.83 Å and 4 Pd (2 at 2.84 and 2 at 2.85 Å) [cuboctahedron]", "Pd2": "9 Ag (8 at 2.83 and 1 at 2.88 Å) and 3 Pd (1 at 2.84 and 2 at 2.85 Å) [cuboctahedron]", "Ag1": "5 Pd (4 at 2.83 and 1 at 2.88 Å) and 7 Ag (1 at 2.83 and 6 at 2.85 Å) [cuboctahedron]", "Ag2": "8 Pd at 2.83 Å and 4 Ag (2 at 2.83 and 2 at 2.85 Å) [cuboctahedron]"}, "lowest_mixture_of_other_formulas": [{"formula": "Pd4Ag5", "space_group": "C2/m", "share_of_atoms": 0.918, "formation_energy_eV_per_atom": -0.076, "structure_is_from": "Alexandria"}, {"formula": "PdAg3", "space_group": "P4/mmm", "share_of_atoms": 0.082, "formation_energy_eV_per_atom": -0.075, "structure_is_by_analogy": true}], "energy_above_that_mixture_meV_per_atom": 6}, "structure": {"cell": {"a": 2.85, "b": 3.981, "c": 19.929}, "sites": [["Pd", "2a", 0, 0, 0], ["Pd", "4i", 0, 0, 0.1424], ["Ag", "4i", 0, 0, 0.2868], ["Ag", "4i", 0, 0, 0.429]], "relaxed_in": "r²SCAN", "before_relaxation": {"source": "a calculated one from the Alexandria database", "space_group": "Immm", "cell": {"a": 2.848, "b": 4.087, "c": 20.104}, "sites": [["Pd", "2a", 0, 0, 0], ["Pd", "4i", 0, 0, 0.1422], ["Ag", "4i", 0, 0, 0.2868], ["Ag", "4i", 0, 0, 0.429]]}}, "notes_on_the_results": {"notes": ["The relaxed crystal is itself among the listed phases, one from Alexandria.", "No lower state came from starting with parallel spins."]}, "run_times": {"relaxation_and_ground_state": ["The learned potential PET-MAD, first guess at the structure, which DFT may not use (7 atoms): 12 s on 4 vCPUs (Intel Xeon).", "r²SCAN single point, 5 runs (7 atoms): from 9 s (288 k-points, light settings) to 19 s (784 k-points) on 4 vCPUs (AMD EPYC), summing to 70 s.", "r²SCAN relaxation, 2 runs (7 atoms, 5 steps): 9 s (392 k-points) and 16 s (784 k-points) on 16 vCPUs (AMD EPYC).", "r²SCAN single point with band energies (7 atoms, 392 k-points, bands at 370 k-points): 18 s on 16 vCPUs (AMD EPYC).", "Together these used 17 vCPU-minutes."]}}